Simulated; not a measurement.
{"material": "amorphous Ge₃₃Se₆₇", "nominal_atomic_percent": {"Ge": 33.0, "Se": 67.0}, "how_its_cells_were_made": "A learned potential (a NEP) cooled 6 melts of about 100 atoms (starting temperature 1200 K) at 0.7 K/ps, under 0.3 GPa, and another, PET-MAD, annealed them. VASP, in r²SCAN+rVV10 without spin, then relaxed each glass's atoms and volume at 0 K. The melts were cooled under a load, which was chosen to bring six trial glasses near their measured densities. So fast a quench leaves more disorder than a real glass has, and the composition may really crystallise or unmix.", "cell": "Number 2 of 6. One cell's values scatter about the glass's.", "atoms_in_the_cell": {"Ge": 33, "Se": 67}, "structure": {"method": "A learned potential's quench, last relaxed in r²SCAN+rVV10 by our DFT code.", "cubic_cell_side_angstrom": 14.597, "positions_angstrom": {"Ge": [[1.64, 5.08, 5.79], [3.98, 0.73, 13.02], [10.21, 8.35, 11.99], [1.07, 2.85, 2.77], [11.83, 8.99, 0.43], [6.86, 6.03, 6.87], [8.28, 12.98, 4.16], [11.51, 0.37, 11.38], [7.18, 4.9, 0.16], [1.4, 8.33, 0.29], [3.57, 9.96, 3.35], [12.9, 10.19, 3.03], [1.94, 12.11, 7.84], [8.23, 11.52, 7.48], [10.3, 2.68, 13.89], [0.16, 6.96, 8.47], [14.06, 14.18, 8.22], [12.87, 2.01, 0.58], [8.82, 4.7, 3.47], [6.4, 11.6, 1.35], [0.45, 0.65, 12.45], [8.19, 6.08, 11.43], [8.57, 1.4, 4.83], [4.45, 9.24, 14.27], [2.67, 14.44, 9.84], [11.57, 6.55, 9.05], [13.68, 12.7, 5.27], [13.68, 8.03, 11.98], [3.99, 6.97, 4.98], [10.14, 4.57, 6.65], [9.84, 13.3, 9.32], [2.44, 7.34, 11.02], [3.53, 3.44, 0.9]], "Se": [[10.21, 14.27, 4.67], [10.36, 6.01, 12.44], [14.22, 11.6, 7.37], [10.36, 11.14, 8.51], [1.18, 4.81, 8.09], [6.53, 10.54, 8.83], [11.61, 4.03, 0.75], [11.59, 8.24, 2.67], [6.05, 4.84, 8.8], [13.04, 11.01, 0.79], [13.34, 13.65, 12.16], [0.73, 12.36, 3.6], [6.83, 4.79, 4.81], [12.95, 7.66, 7.2], [1.62, 7.38, 5.23], [9.65, 13.53, 11.67], [10.95, 4.95, 4.45], [14.43, 2.64, 13.5], [11.84, 4.21, 8.18], [1.57, 4.74, 1.43], [8.05, 10.87, 5.24], [8.56, 12.44, 1.87], [2.53, 14.43, 7.45], [5.74, 0.24, 14.5], [4.78, 0.31, 10.8], [5.02, 7.98, 3.12], [4.95, 12.01, 3.14], [0.56, 10.02, 3.82], [8.59, 2.48, 2.73], [3.48, 7.1, 14.19], [1.94, 12.2, 10.22], [1.71, 8.59, 8.96], [12.96, 7.12, 14.05], [8.02, 4.25, 9.9], [8.75, 6.08, 1.52], [6.38, 6.26, 12.99], [11.55, 0.36, 8.94], [13.91, 1.21, 2.49], [2.11, 13.91, 13.48], [8.86, 2.56, 6.9], [8.0, 13.86, 7.96], [11.02, 0.56, 0.12], [3.08, 1.62, 2.36], [5.19, 7.72, 6.92], [7.98, 2.94, 13.63], [3.52, 10.9, 6.57], [13.77, 6.07, 10.58], [2.78, 10.42, 0.9], [4.5, 10.32, 12.14], [11.73, 11.48, 4.65], [0.14, 3.52, 4.84], [6.62, 14.59, 4.72], [8.34, 8.32, 10.56], [5.14, 12.13, 7.79], [6.6, 9.33, 0.69], [5.46, 4.52, 1.75], [1.17, 1.61, 10.41], [3.68, 3.07, 13.15], [3.82, 4.57, 5.08], [9.74, 9.44, 14.04], [12.09, 9.5, 11.06], [11.1, 2.68, 11.62], [5.94, 12.57, 13.8], [1.13, 9.17, 12.39], [13.47, 0.32, 5.91], [4.66, 8.45, 10.77], [9.09, 6.72, 7.14]]}}, "density": {"method": "The volume that VASP's r²SCAN+rVV10 gave after the learned potential's quench.", "known_error": "It was about 4% under the measured density in 32 chalcogenide glasses and films.", "g_per_cm3": 4.1}, "thermal_conductivity": {"method": "Calculated by the harmonic theory of Allen and Feldman, in r²SCAN+rVV10 without spin, by our plane-wave PAW DFT code. That relaxed the cell's atoms again at its volume, to 0.003 eV/Å, and found its force constants by perturbation theory, at 300 eV and Γ. They were interpolated to 4×4×4 wavevectors, with the long-ranged forces of the Born charges. A mode's diffusivity sums its couplings to the others by the heat flux, and we gave that sum's delta function a Gaussian's standard deviation of 0.42 meV, which is four spacings of the lower half of the modes. The modes have Bose–Einstein statistics, and the structure is frozen at every temperature. Anharmonicity, the long free paths of sound waves, any electrons' heat and a film's interfaces are left out.", "known_error": "It usually reads low, and it failed its check on changes. For about 35 chalcogenide glasses and films at room temperature, it gave a median of about 0.75 of the measured value, and 0.6 to 1.15 for eight in ten. Most bulk selenides read about 0.7, as did Ge₂Sb₂Te₅, the best-measured film, while one laboratory's films and two Te-rich glasses mostly read high. It followed the changes among bulk Ge–Ga–Se glasses, but among like tellurides it did worse than assuming none. Other temperatures are unchecked, and many such glasses soften or crystallise below 600 K.", "at_300_k_w_per_m_k": 0.161, "along_x_y_and_z_at_300_k_w_per_m_k": [0.179, 0.105, 0.199], "by_temperature_w_per_m_k": {"100 K": 0.141, "150 K": 0.152, "200 K": 0.157, "250 K": 0.159, "300 K": 0.161, "400 K": 0.162, "500 K": 0.163, "600 K": 0.164}}, "dielectric_response": {"method": "Perturbation theory in r²SCAN+rVV10 by our DFT code, on one shifted k-point, with the ions' part from the harmonic modes at Γ. One soft mode can dominate that part in a cell.", "known_error": "These weren't checked against measurements, and defect levels in a quenched cell's gap can inflate them. In 99 chalcogenide cells the electronic constant was a median 6% above that of a method in VASP, and the static one 9%.", "electronic_dielectric_constant": 6.19, "static_dielectric_constant": 8.63, "mean_born_charges_e": {"Ge": 2.33, "Se": -1.15}}, "run_times": ["r²SCAN+rVV10 relaxation, perturbation theory with a field and Allen–Feldman sums in our DFT code (100 atoms): 1,042 s on 16 vCPUs (AMD EPYC)."]}